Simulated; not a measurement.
{"formula": "Hf", "space_group": "P6_3/mmc", "property": "sound speeds, the Debye temperature, and rough estimates of the thermal conductivity", "method": {"name": "Christoffel's equation for sound, starting from the crystal as relaxed in OFR2", "program": "VASP 6.6.1", "run_in": "OFR2", "by_quantity": ["Debye temperature, longitudinal speed of sound, transverse speed of sound: OFR2, from the elastic constants"], "in_general": "The elastic constants, from strained cells in the ground state's own method, give the speeds and the Debye temperature. Cahill's model gives the conductivity of a glass, and Slack's formula a rough one for the crystal, with no scattering calculated and the anharmonicity guessed from Poisson's ratio. In our test on 51 measured crystals, with r²SCAN's elastic constants, Slack's was typically off by a factor of 2.6, either way. The ground state's own program gives the stresses. Our own scripts fit the elastic constants to them, and apply the published formulas."}, "structure": {"cell": {"a": 3.172, "c": 5.012}, "sites": [["Hf", "2c", "1/3", "2/3", 0.25]], "relaxed_in": "OFR2", "starting_structure": "a measured one from the Crystallography Open Database"}, "values": {"longitudinal_sound_speed_of_a_polycrystal_in_km/s": 3.79, "shear_sound_speed_of_a_polycrystal_in_km/s": 2.11, "Debye_mean_of_the_sound_speeds_in_km/s": 2.35, "highest_sound_speed_in_any_direction_in_km/s": 3.92, "lowest_sound_speed_in_any_direction_in_km/s": 2.06, "acoustic_impedance_of_a_polycrystal_in_MRayl": 51.5, "Debye_temperature_from_the_elastic_constants_in_K": 251, "least_lattice_thermal_conductivity_at_300_K_by_Cahill's_model_in_W/(m_K)": 0.55, "lattice_thermal_conductivity_at_300_K_by_Slack's_formula_in_W/(m_K)": null}, "notes_on_the_results": {"notes": ["Sound, from the elastic constants by VASP's OFR2: in a polycrystal 3.79 km/s lengthwise and 2.11 in shear, from a bulk modulus of 114 GPa, a shear modulus of 60.7 GPa and a density of 13.58 g/cm³. Its acoustic impedance is 51.5 MRayl.", "The three waves' speeds in km/s are 3.79, 2.11 and 2.06 along a; 3.92, 2.06 and 2.06 along c. Over all directions they range from 2.06 to 3.92.", "Debye temperature: 251 K, from a mean speed of 2.35 km/s, which is over the single crystal's directions and weights the slowest waves most.", "Cahill's model gives 0.55 W/(m K) at 300 K for the conductivity that its lattice would have as a glass, which is roughly the least that it could have.", "In OFR2 it is a metal, whose electrons carry and scatter heat, so Slack's estimate is left out."]}, "run_times": {"this_calculation": ["The learned potential PET-OMat, finite-difference Hessian to precondition DFT's relaxation, 4 runs (2 atoms): 1 to 12 s each on 4 vCPUs (AMD EPYC), summing to 26 s.", "VASP, OFR2 relaxation in a fixed cell for the elastic constants, 2 runs (2 atoms, 10,816 k-points, 1 step): 1.8 min each on 16 vCPUs (AMD EPYC).", "VASP, OFR2 relaxation in a fixed cell for the elastic constants, 2 runs (2 atoms, 10,816 k-points, 3 steps): 6.2 to 9.6 min each on 32 vCPUs.", "Together these used 9.4 vCPU-hours."]}}